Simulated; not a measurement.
{"formula": "Zr3Pd2In3", "space_group": "P-62m", "property": "Bader charges", "method": {"name": "r²SCAN, with Bader's analysis of the density", "program": "our DFT code", "known_error": "In our tests on over 100 crystals, our DFT code's and VASP's mean charges of an element differed by 0.01 e in the median, and by about 0.3 e at most, in perchlorates, where our DFT code's match a calculation with all the electrons."}, "notes": ["A Bader charge is not an oxidation state: in a salt it's usually smaller, and in an alloy it also counts how the atoms share the space.", "Our own script averages the atoms' charges, and gives any maximum of the density on a bond between two like atoms of a non-metal or metalloid to those atoms.", "Electrons between the atoms, as in an electride, count as an atom's unless the density has a maximum there."], "caution": "The crystal's structure or ground state is in some doubt; see the notes after the results.", "structure": {"cell": {"a": 7.479, "c": 3.38}, "sites": [["Zr", "3f", 0.4132, 0, 0], ["Pd", "2d", "1/3", "2/3", 0.5], ["In", "3g", 0.7649, 0, 0.5]], "relaxed_in": "r²SCAN", "starting_structure": "a calculated one from the Alexandria database"}, "values": {"mean_charges_e": {"Zr": 1.5, "Pd": -1.53, "In": -0.47}, "mean_basin_volumes_Å3": {"Zr": 15.4, "Pd": 22.4, "In": 24.3}}, "ground_state": {"method": "r²SCAN", "program": "our DFT code", "energy_above_hull_meV_per_atom": 32, "magnetic_order": "none", "kind_of_order_is_decided_in_this_method": false}, "notes_on_the_results": {"notes": ["The remaining notes are on the crystal's structure and ground state.", "The magnetic order is undecided, since the lowest states are too close to rank with confidence."]}, "run_times": {"this_property": ["Our DFT code, r²SCAN single point with Bader charges (8 atoms, 735 k-points): 24 s on 4 vCPUs (AMD EPYC)."]}}